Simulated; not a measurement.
{"formula": "Cu3PSe4", "space_group": "Pmn2_1", "property": "point defect", "of": {"defect": "Cu vacancy", "site": ["Cu", "2a", 0, 0.1539, 0]}, "method": {"name": "HSE06 supercell at one k-point, with the atoms held where r²SCAN left them after a search in PBEsol, and corrected for its size", "program": "VASP 6.6.1, with our DFT code for the band gap and the permittivities, and pydefect 0.10.1 for the correction", "known_error": "This sort of defect wasn't checked systematically, but donors' levels deeper than 0.1 eV were 0.3 eV from measured ones on average, and anion vacancies' 0.5 eV."}, "notes": ["A shallow level's depth isn't the hybrid's own, since the model takes its mass and permittivity from the study in r²SCAN.", "The remaining notes are on the crystal's structure and ground state.", "r²SCAN puts Cu's and Ag's filled d levels too high, so such a compound's gap is typically 0.6 to 1.1 eV too narrow, and can close."], "caution": "Some of these results are doubtful; see the notes after them.", "structure": {"cell": {"a": 7.675, "b": 6.668, "c": 6.377}, "sites": [["Cu", "2a", 0, 0.1539, 0], ["Cu", "4b", 0.2465, 0.3242, 0.4897], ["P", "2a", 0, 0.8275, 0.4989], ["Se", "2a", 0, 0.1453, 0.623], ["Se", "2a", 0, 0.8214, 0.1423], ["Se", "4b", 0.2427, 0.6639, 0.6168]], "relaxed_in": "r²SCAN", "starting_structure": "a measured one from the Crystallography Open Database"}, "values": {"host_band_gap_eV": 1.06, "stable_charges": [0, -1], "transition_levels": [{"charges": "0/-1", "above_valence_band_eV": 0.04, "below_conduction_band_eV": 1.02, "kind": "shallow acceptor"}]}, "ground_state": {"method": "r²SCAN", "program": "our DFT code", "energy_above_hull_meV_per_atom": 0, "magnetic_order": "none"}, "notes_on_the_results": {"notes": ["Charges from +1 to −1 were calculated, in a supercell of 64 atoms whose images lie 12.0 Å apart. There, at one mean-value k-point, away from Γ, VASP relaxed seven defect structures with PBEsol, and then, with r²SCAN, the best at each charge that the defect held. A relaxation stops, often at its first step in the second functional, once it is predicted to gain under 4 meV more in the first or 8 meV in the second, and that gain is counted. One that runs out of steps may have up to 50 meV left. The size correction (after Kumagai and Oba) uses a static permittivity of 12.3 to 13.1 by axis, from our DFT code's perturbation theory with r²SCAN. That functional gives this crystal a direct gap of only 0.34 eV, so the permittivity is a rough one, from a coarse k-mesh that avoids the points of high symmetry. Of two sites it is on the one that is lowest at a charge of −1, by 0.03 eV in PBEsol. Its other charges were started only there, and on another site its levels may differ.", "VASP then ran HSE06 on two of the defect's structures and on the perfect cell, with the atoms held. Those are the states that were stable in r²SCAN or might become so, and the hybrid hasn't tested any other charge. The valence-band top is the perfect cell's highest level, moved by r²SCAN's step from its k-point to the true top, and the gap of 1.1 eV is HSE06's by our DFT code.", "As the Fermi level rises through the gap, the defect's charge goes from 0 to −1. (0/−1) is shallow: no deeper state of its hole was found, and a hydrogen-like model with a calculated band mass of 0.44 free-electron masses binds it by roughly 0.038 eV. No positive state was found to be stable in the gap.", "Counting from the valence-band top, the study from r²SCAN's energies, in the same gap, has (0/−1) shallow, about 0.038 eV from the valence-band top by a hydrogen-like model.", "At a charge of −1, its 4 nearest Se (at first 2.40 to 2.44 Å away) move about 0.05 Å inwards.", "In HSE06 some of the charge is in a band at a charge of 0, so that state is left out.", "These further numbers aren't settled. A state at a charge of 0 isn't counted, since some of the charge is in a band. If it is counted, then by HSE06's own states, at 0 and −1, (0/−1) lies 0.00 eV above the valence-band top. The energy of so spread a hole depends on the cell. At its one k-point, the perfect crystal's highest filled level lies 0.18 eV below the valence-band top, and the hole gains up to 0.10 eV by exchange with itself."]}, "run_times": {"this_property": ["Our DFT code, r²SCAN single point (16 atoms, 36 k-points): 10 s on 4 vCPUs (AMD EPYC).", "Our DFT code, HSE06 single point with band energies (16 atoms, 54 k-points, bands at 3 k-points): 4.8 min on 16 vCPUs (AMD EPYC).", "Our DFT code, r²SCAN single point with band energies (16 atoms, 64 k-points, bands at 4 k-points): 28 s on 4 vCPUs (AMD EPYC).", "Our DFT code, r²SCAN DFPT permittivity and Born charges with their ground state (16 atoms, 36 k-points): 5.7 min on 16 vCPUs (AMD EPYC).", "Our DFT code, r²SCAN DFPT Γ-point phonons with their ground state (16 atoms, 36 k-points): 51 min on 16 vCPUs (AMD EPYC).", "pydefect, finite-size charge corrections, 7 runs: 2 s each on 4 vCPUs, summing to 14 s.", "Its runs, timed or not, include those on the perfect crystal, and the semilocal search for the defect's structures."]}}